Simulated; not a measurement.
{"series": "Ions by the loss of Br from WClₙBr, in the gas", "what_changes": "the number of Cl ligands, n", "about": "These values are gathered from the members' own records, and the series may have further members that aren't given here. A pair of members is compared in the methods that have both. The methods disagree on it if two put it in opposite orders, each by more than any stated margin, and it's otherwise too close to tell if one is within that margin. Signs are counted likewise. A percentage is null where the mean size is within the margin. Agreement between methods doesn't show that they're right.", "quantities": [{"quantity": "the threshold at 0 K of dissociative attachment, with the electron on what is lost, in eV", "methods_and_checks": ["A threshold is the least energy that an electron has to bring for the parts at rest, with no barrier or resonance calculated, and a negative one means that the step gives out energy. Single points in PySCF, in a triple-zeta basis with diffuse functions (quadruple zeta for CCSD(T)), on ωB97X-D3(BJ) structures, with a shared spin–orbit shift and, unless the value is vertical, zero-point energy. A member may never have been made. Each ion has the lowest form that any start reached. Other isomers weren't searched for, and may lie lower. Thresholds of attachment aren't checked against measurements."], "members": [{"member": "e⁻ + WBr → W + Br⁻", "note": "The quintet of W lies too close to its septet to be sure of its spin.", "ωB97M-V": 0.35, "PBE0-D3(BJ)": 0.32, "r²SCAN-D4": 0.31, "B2GP-PLYP-D3(BJ)": 0.52, "CCSD(T)": 0.27}, {"member": "e⁻ + WClBr → WCl + Br⁻", "note": "The triplet of WClBr lies too close to its quintet to be sure of its spin.", "ωB97M-V": 0.62, "PBE0-D3(BJ)": 0.63, "r²SCAN-D4": 0.62, "B2GP-PLYP-D3(BJ)": 0.78, "CCSD(T)": 0.6}, {"member": "e⁻ + WCl2Br → WCl2 + Br⁻", "note": "The triplet of WCl2 lies too close to its quintet to be sure of its spin.", "ωB97M-V": 0.51, "PBE0-D3(BJ)": 0.56, "r²SCAN-D4": 0.58, "B2GP-PLYP-D3(BJ)": 0.69, "CCSD(T)": 0.49}, {"member": "e⁻ + WCl3Br → WCl3 + Br⁻", "ωB97M-V": -0.13, "PBE0-D3(BJ)": -0.01, "r²SCAN-D4": 0.1, "B2GP-PLYP-D3(BJ)": 0.13, "CCSD(T)": -0.13}, {"member": "e⁻ + WCl4Br → WCl4 + Br⁻", "ωB97M-V": -1.3, "PBE0-D3(BJ)": -1.08, "r²SCAN-D4": -1.01, "B2GP-PLYP-D3(BJ)": -0.91, "CCSD(T)": -1.15}], "agreement": {"margin": 0.05, "all methods": {"on_each_member's_sign": {"agree": 4, "disagree": 1}, "on_each_pair's_order": {"agree": 9, "disagree": 0, "too_close_to_tell": 1}}, "PBE0-D3(BJ) against ωB97M-V": {"on_each_member's_sign": {"agree": 4, "disagree": 0, "too_close_to_tell": 1}, "on_each_pair's_order": {"agree": 10, "disagree": 0}, "mean_difference": 0.074, "mean_absolute_difference_as_percent_of_the_mean_size": 14.8, "mean_absolute_difference_in_changes_between_members_as_percent_of_their_mean_size": 13.6}, "r²SCAN-D4 against ωB97M-V": {"on_each_member's_sign": {"agree": 4, "disagree": 1}, "on_each_pair's_order": {"agree": 9, "disagree": 0, "too_close_to_tell": 1}, "mean_difference": 0.11, "mean_absolute_difference_as_percent_of_the_mean_size": 21.6, "mean_absolute_difference_in_changes_between_members_as_percent_of_their_mean_size": 19.9}, "B2GP-PLYP-D3(BJ) against ωB97M-V": {"on_each_member's_sign": {"agree": 4, "disagree": 1}, "on_each_pair's_order": {"agree": 10, "disagree": 0}, "mean_difference": 0.232, "mean_absolute_difference_as_percent_of_the_mean_size": 39.9, "mean_absolute_difference_in_changes_between_members_as_percent_of_their_mean_size": 12.3}, "CCSD(T) against ωB97M-V": {"on_each_member's_sign": {"agree": 5, "disagree": 0}, "on_each_pair's_order": {"agree": 10, "disagree": 0}, "mean_difference": 0.006, "mean_absolute_difference_as_percent_of_the_mean_size": 9.3, "mean_absolute_difference_in_changes_between_members_as_percent_of_their_mean_size": 10.7}}}, {"quantity": "the threshold at 0 K of dissociative ionisation, in eV", "methods_and_checks": ["A threshold is the least energy that an electron has to bring for the parts at rest, with no barrier or resonance calculated, and a negative one means that the step gives out energy. Single points in PySCF, in a triple-zeta basis with diffuse functions (quadruple zeta for CCSD(T)), on ωB97X-D3(BJ) structures, with a shared spin–orbit shift and, unless the value is vertical, zero-point energy. A member may never have been made. Each ion has the lowest form that any start reached. Other isomers weren't searched for, and may lie lower. The check that follows covers only the members that are marked as within it. On 16 measured thresholds of dissociative ionisation (of halomethanes, three hydrides and three carbonyls), ωB97M-V is off by a mean of 0.25 eV (2.1%), which passes the limit of 3% that was set beforehand, as do its trends."], "members": [{"member": "e⁻ + WBr → W⁺ + Br + 2 e⁻", "note": "The spin–orbit shift, which is only rough for a transition metal's ions, is 0.37 eV for this value.", "ωB97M-V": 11.16, "PBE0-D3(BJ)": 11.4, "r²SCAN-D4": 11.56, "B2GP-PLYP-D3(BJ)": 11.28, "CCSD(T)": 11.17}, {"member": "e⁻ + WClBr → WCl⁺ + Br + 2 e⁻", "note": "The triplet of WClBr lies too close to its quintet to be sure of its spin.", "ωB97M-V": 11.76, "PBE0-D3(BJ)": 11.86, "r²SCAN-D4": 11.93, "B2GP-PLYP-D3(BJ)": 11.85, "CCSD(T)": 11.77}, {"member": "e⁻ + WCl2Br → WCl2⁺ + Br + 2 e⁻", "ωB97M-V": 11.78, "PBE0-D3(BJ)": 11.84, "r²SCAN-D4": 11.83, "B2GP-PLYP-D3(BJ)": 11.83, "CCSD(T)": 11.73}, {"member": "e⁻ + WCl3Br → WCl3⁺ + Br + 2 e⁻", "note": "The singlet of WCl3⁺ lies too close to its triplet to be sure of its spin.", "ωB97M-V": 11.41, "PBE0-D3(BJ)": 11.48, "r²SCAN-D4": 11.5, "B2GP-PLYP-D3(BJ)": 11.5, "CCSD(T)": 11.38}, {"member": "e⁻ + WCl4Br → WCl4⁺ + Br + 2 e⁻", "ωB97M-V": 10.18, "PBE0-D3(BJ)": 10.27, "r²SCAN-D4": 10.27, "B2GP-PLYP-D3(BJ)": 10.31, "CCSD(T)": 10.24}], "agreement": {"margin": 0.05, "all methods": {"on_each_member's_sign": {"agree": 5, "disagree": 0}, "on_each_pair's_order": {"agree": 8, "disagree": 1, "too_close_to_tell": 1}}, "PBE0-D3(BJ) against ωB97M-V": {"on_each_member's_sign": {"agree": 5, "disagree": 0}, "on_each_pair's_order": {"agree": 9, "disagree": 0, "too_close_to_tell": 1}, "mean_difference": 0.112, "mean_absolute_difference_as_percent_of_the_mean_size": 1.0, "mean_absolute_difference_in_changes_between_members_as_percent_of_their_mean_size": 10.3}, "r²SCAN-D4 against ωB97M-V": {"on_each_member's_sign": {"agree": 5, "disagree": 0}, "on_each_pair's_order": {"agree": 8, "disagree": 1, "too_close_to_tell": 1}, "mean_difference": 0.16, "mean_absolute_difference_as_percent_of_the_mean_size": 1.4, "mean_absolute_difference_in_changes_between_members_as_percent_of_their_mean_size": 20.5}, "B2GP-PLYP-D3(BJ) against ωB97M-V": {"on_each_member's_sign": {"agree": 5, "disagree": 0}, "on_each_pair's_order": {"agree": 9, "disagree": 0, "too_close_to_tell": 1}, "mean_difference": 0.096, "mean_absolute_difference_as_percent_of_the_mean_size": 0.9, "mean_absolute_difference_in_changes_between_members_as_percent_of_their_mean_size": 5.0}, "CCSD(T) against ωB97M-V": {"on_each_member's_sign": {"agree": 5, "disagree": 0}, "on_each_pair's_order": {"agree": 9, "disagree": 0, "too_close_to_tell": 1}, "mean_difference": 0.0, "mean_absolute_difference_as_percent_of_the_mean_size": 0.3, "mean_absolute_difference_in_changes_between_members_as_percent_of_their_mean_size": 6.8}}}, {"quantity": "the threshold at 0 K of dissociative attachment, with the electron on what remains, in eV", "methods_and_checks": ["A threshold is the least energy that an electron has to bring for the parts at rest, with no barrier or resonance calculated, and a negative one means that the step gives out energy. Single points in PySCF, in a triple-zeta basis with diffuse functions (quadruple zeta for CCSD(T)), on ωB97X-D3(BJ) structures, with a shared spin–orbit shift and, unless the value is vertical, zero-point energy. A member may never have been made. Each ion has the lowest form that any start reached. Other isomers weren't searched for, and may lie lower. Thresholds of attachment aren't checked against measurements."], "members": [{"member": "e⁻ + WBr → W⁻ + Br", "ωB97M-V": 2.52, "PBE0-D3(BJ)": 2.82, "r²SCAN-D4": 2.95, "B2GP-PLYP-D3(BJ)": 2.74, "CCSD(T)": 2.43}, {"member": "e⁻ + WClBr → WCl⁻ + Br", "note": "The spin–orbit shift, which is only rough for a transition metal's ions, is 0.35 eV for this value. The triplet of WClBr lies too close to its quintet to be sure of its spin.", "ωB97M-V": 2.17, "PBE0-D3(BJ)": 2.54, "r²SCAN-D4": 2.67, "B2GP-PLYP-D3(BJ)": 2.46, "CCSD(T)": 2.19}, {"member": "e⁻ + WCl2Br → WCl2⁻ + Br", "note": "The methods disagree on the spin of WCl2⁻: the sextet is lower in PBE0-D3(BJ) and r²SCAN-D4, by up to 0.41 eV. The relaxed WCl2⁻ is taken as the quartet in every method. The spin–orbit shift, which is only rough for a transition metal's ions, is 0.37 eV for this value.", "ωB97M-V": 1.6, "PBE0-D3(BJ)": 2.04, "r²SCAN-D4": 2.26, "B2GP-PLYP-D3(BJ)": 1.89, "CCSD(T)": 1.68}, {"member": "e⁻ + WCl3Br → WCl3⁻ + Br", "ωB97M-V": 1.26, "PBE0-D3(BJ)": 1.47, "r²SCAN-D4": 1.7, "B2GP-PLYP-D3(BJ)": 1.62, "CCSD(T)": 1.28}, {"member": "e⁻ + WCl4Br → WCl4⁻ + Br", "note": "CCSD(T) is unsure, since its triples move it by 0.62 eV for this value.", "ωB97M-V": -0.37, "PBE0-D3(BJ)": 0.05, "r²SCAN-D4": 0.35, "B2GP-PLYP-D3(BJ)": 0.23, "CCSD(T)": -0.15}], "agreement": {"margin": 0.05, "all methods": {"on_each_member's_sign": {"agree": 4, "disagree": 1}, "on_each_pair's_order": {"agree": 10, "disagree": 0}}, "PBE0-D3(BJ) against ωB97M-V": {"on_each_member's_sign": {"agree": 4, "disagree": 0, "too_close_to_tell": 1}, "on_each_pair's_order": {"agree": 10, "disagree": 0}, "mean_difference": 0.348, "mean_absolute_difference_as_percent_of_the_mean_size": 22.0, "mean_absolute_difference_in_changes_between_members_as_percent_of_their_mean_size": 8.7}, "r²SCAN-D4 against ωB97M-V": {"on_each_member's_sign": {"agree": 4, "disagree": 1}, "on_each_pair's_order": {"agree": 10, "disagree": 0}, "mean_difference": 0.55, "mean_absolute_difference_as_percent_of_the_mean_size": 34.7, "mean_absolute_difference_in_changes_between_members_as_percent_of_their_mean_size": 12.0}, "B2GP-PLYP-D3(BJ) against ωB97M-V": {"on_each_member's_sign": {"agree": 4, "disagree": 1}, "on_each_pair's_order": {"agree": 10, "disagree": 0}, "mean_difference": 0.352, "mean_absolute_difference_as_percent_of_the_mean_size": 22.2, "mean_absolute_difference_in_changes_between_members_as_percent_of_their_mean_size": 12.4}, "CCSD(T) against ωB97M-V": {"on_each_member's_sign": {"agree": 5, "disagree": 0}, "on_each_pair's_order": {"agree": 10, "disagree": 0}, "mean_difference": 0.05, "mean_absolute_difference_as_percent_of_the_mean_size": 5.4, "mean_absolute_difference_in_changes_between_members_as_percent_of_their_mean_size": 10.2}}}]}